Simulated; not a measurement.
{"formula": "Pd4AlSi", "space_group": "Pnma", "property": "plasma frequency and Fermi velocity", "method": {"name": "r²SCAN", "program": "The DFT code and BoltzTraP2 26.3.1", "known_error": "In our tests on 28 metals, its plasma frequencies missed the measured ones by 13% in the median and were mostly too high, most of all in the magnets Fe and FeSn, at 1.7 and 2.6 times the measured."}, "notes": ["BoltzTraP2 interpolated the bands from 1890 irreducible k-points. The sums over the Fermi surface are at 300 K, without spin–orbit coupling. The plasma frequency is Drude's, unscreened. All electrons are taken to have one mean free path λ, which isn't calculated. Correlations that make electrons heavier are left out."], "values": {"plasma_frequency_eV": 4.16, "rms_fermi_velocity_1e5_m_per_s": 5.8, "resistivity_times_mean_free_path_1e-16_ohm_m2": 17.1, "lowest_plasma_frequency_eV": 3.52, "highest_plasma_frequency_eV": 4.68, "resistivity_times_mean_free_path_along_best_axis_1e-16_ohm_m2": 14.1, "resistivity_times_mean_free_path_along_worst_axis_1e-16_ohm_m2": 23.3}, "structure": {"cell": {"a": 6.669, "b": 3.713, "c": 14.124}, "sites": [["Pd", "4c", 0.0019, 0.25, 0.0747], ["Pd", "4c", 0.0956, 0.25, 0.7764], ["Pd", "4c", 0.1065, 0.25, 0.3434], ["Pd", "4c", 0.1547, 0.25, 0.5675], ["Al", "4c", 0.2623, 0.25, 0.9442], ["Si", "4c", 0.2507, 0.25, 0.189]], "relaxed_in": "r²SCAN", "starting_structure": "a calculated one from the Alexandria database"}, "ground_state": {"method": "r²SCAN", "program": "dft", "energy_above_hull_meV_per_atom": 35, "magnetic_order": "none"}, "notes_on_the_results": {"notes": ["The plasma frequency is 4.68 eV along b, 4.21 along a and 3.52 along c, with a root mean square of 4.16. On their own k-mesh, these sums have 0.29 states per eV and atom at the Fermi level.", "The resistivity times λ is 14.1 × 10⁻¹⁶ Ω m² along b, 16.4 along a and 23.3 along c, with a harmonic mean of 17.1."]}, "run_times": {"this_property": ["r²SCAN single point with band energies, 13 runs (24 atoms, 140 k-points): from 15 s (bands at 56 k-points) to 1.9 min (bands at 320 k-points) on 16 vCPUs, summing to 13 min.", "BoltzTraP2, band interpolation and Boltzmann transport, 5 runs (24 atoms): from 3 s (7 bands, 56 irreducible k-points) to 18 s (8 bands, 1,890 irreducible k-points) on 4 vCPUs (AMD EPYC), summing to 33 s.", "Together these used 3.5 vCPU-hours."]}}